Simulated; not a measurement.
{"formula": "CsKCl6", "space_group": "P2/m", "property": "refractive index and optical absorption", "method": {"name": "r²SCAN+rVV10 by independent particles, moved to HSE06's gap, without excitons, local fields, phonons or spin–orbit coupling", "program": "dft", "known_error": "In our tests on 54 crystals with direct gaps over 1.2 eV, it missed the refractive index measured below the gap by 3% on average, while Abbe numbers were about a quarter too high, and absorption near the edge was often only half the measured."}, "notes": ["Local fields, which are strong in a molecule or a molecular ion, would lower the index most along its bonds, and can halve the birefringence.", "The onsets share the error of HSE06's gap. In our tests on 150 semiconductors to which it gave 1 to 4 eV, HSE06 missed the measured gap by 0.3 eV on average, and was up to about 1 eV too narrow in ionic ones.", "Coordinates of k are in the reciprocal axes of the conventional cell.", "The remaining notes are on the crystal's structure and ground state.", "DFT overbinds the Cl₃⁻ ion. In our test of the free ion, Cl⁻ and Cl₂ bind by 1.07 eV in CCSD(T), but by 1.50 in r²SCAN and 1.29 in HSE06. So a crystal that holds it can seem more stable than it is, by about that difference for each ion. In our tests on three salts of Br₃⁻ and I₃⁻, which are measured from the solid halogens, r²SCAN and HSE06 differed by under 0.1 eV, against 0.6 to 0.7 for those of F₃⁻.", "The gap of a halide in r²SCAN+rVV10 is typically 25 to 35% too narrow, by our tests."], "values": {"refractive_index_at_long_wavelengths": 1.91, "electronic_permittivity": 3.86, "refractive_index_at_589_nm": 1.99, "refractive_index_at_589_nm_by_polarisation": {"at 47° from c": 1.62, "at 38° from b": 1.62, "at 43° from a": 2.74}, "birefringence_at_long_wavelengths": 0.938, "birefringence_at_589_nm": 1.12, "abbe_number": 15, "onset_of_direct_absorption_at_1_per_μm_eV": 3.75, "onset_above_band_gap_eV": 0.11, "onset_of_direct_absorption_at_10_per_μm_eV": 3.95, "direct_absorption_at_589_nm_per_μm": 0, "efficiency_of_an_ideal_solar_cell_0.5_μm_thick_by_direct_absorption_percent": 0.4}, "structure": {"cell": {"a": 5.051, "b": 5.907, "c": 7.843, "beta": 103.8}, "sites": [["Cs", "1a", 0, 0, 0], ["K", "1h", 0.5, 0.5, 0.5], ["Cl", "1c", 0, 0, 0.5], ["Cl", "1e", 0.5, 0.5, 0], ["Cl", "2m", 0.4175, 0, 0.6949], ["Cl", "2n", 0.1028, 0.5, 0.7816]], "relaxed_in": "r²SCAN+rVV10", "starting_structure": "a calculated one from the Open Quantum Materials Database"}, "ground_state": {"method": "r²SCAN+rVV10", "program": "dft", "energy_above_hull_meV_per_atom": 25, "magnetic_order": "none"}, "notes_on_the_results": {"notes": ["Every transition is moved up by 1.00 eV, which makes the least direct gap 3.73 eV, as in HSE06. The band gap in HSE06 is 3.64 eV, and without phonons nothing is absorbed between the two.", "The transition across r²SCAN+rVV10's least direct gap, at a point near k = (0.26, 0.17, 0.11), is weak: its Kane energy 2|p|²/m is 0.03 eV, as a mean over polarisations. The first transition at that point whose mean Kane energy is 1 eV or more lies 0.79 eV higher.", "Some polarisation reaches 1 per μm at 3.73 eV, and at 3.93 eV all of them do, a spread of 0.20 eV. The first polarisation lies at 38° from c and the last at 35° from c, 73° apart.", "Up to 11 eV, the mean ε₂, smoothed by 0.1 eV, has a peak of 18 at 4.8 eV.", "The mean indices, the absorption, its onsets and the efficiency are from n and k averaged over the three principal polarisations, whose permittivities are the eigenvalues of the complex tensor. The electronic permittivity is the mean of those eigenvalues in the static limit, and so needn't be the mean index squared.", "At photon energies where a polarisation has a negative ε₁ and an ε₂ under 0.05, it reflects light and hardly absorbs it, so its k counts as zero in the absorption, the onsets and the efficiency.", "The remaining notes are on the crystal's structure and ground state.", "The crystal's relaxation began in space group P-1 with 8 atoms in the primitive cell, and ended within 0.03 Å of the higher symmetry of space group P2/m."]}, "run_times": {"this_property": ["HSE06 single point with band energies (8 atoms, 40 k-points, bands at 7 k-points): 21 s on 16 vCPUs (Intel Xeon).", "r²SCAN+rVV10 single point with independent-particle optics, 2 runs (8 atoms, 72 k-points): 44 s (1 k-point for the optics, 18 empty bands) and 11 min (41 empty bands, k·p interpolation between the k-points) on 4 vCPUs (Intel Xeon).", "Together these used 51 vCPU-minutes."]}}